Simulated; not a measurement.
{"title": "Cu dissolved in TiB₂", "series": ["Cu in conducting borides, oxides and phosphides, between the sites", "Cu in conducting borides, oxides and phosphides, on a metal's site", "Cu in conducting borides, oxides and phosphides, on a non-metal's site", "Guests in TiB₂, between the sites", "Guests in TiB₂, on the B site", "Guests in TiB₂, on the Ti site"], "method": "Plane-wave PAW DFT in our DFT code, in a neutral periodic cell of the ideal crystal, of fixed size, at 0 K, with no zero-point energy or spin–orbit coupling. The learned potential PET-OMat-S 1.0 proposed starting structures, and gives none of the values. r²SCAN relaxed them with quicker settings: a 2×2×2 k-mesh, a smearing of 0.2 eV, coarser grids, larger cores for a host's late metals, and plane waves that fade out around 390 eV. r²SCAN's energies are single points at those structures, on a 6×6×5 mesh (interpolated from a coarser one) with that cutoff at 450 eV and a search for lower electronic and magnetic states, and are extrapolated from a smearing of 0.1 eV to none. PBEsol, RPBE and optB86b-vdW gave single points on the coarse mesh, with spin only where r²SCAN has moments and with those structures stretched to each one's own lattice, and take r²SCAN's correction for the mesh.", "definitions": "A solution energy is that of putting one guest atom in the crystal, and is positive where that costs energy. The guest comes from face-centred cubic Cu. A removed host atom goes to a reservoir at either of two limits. Each is where the host meets that pure element (hexagonal close-packed Ti; α-rhombohedral B) or, if that comes first, where the other element's vacancies cost nothing. Each method has its own limits, which are named as in r²SCAN. These are outer bounds, which ignore antisites, the host's other compounds and any that the guest would form. A relaxation volume is by how much the defect would swell the crystal at a fixed shape (which the bulk modulus also assumes), from the cell's pressure. The strain energy is roughly what that swelling would take off the solution energy, and hasn't been taken off. A route's highest saddle includes the making of any vacancy, and so is its activation energy in equilibrium, along its easiest direction. Routes and sites that aren't listed aren't compared, and may be lower.", "known_errors": "These solution energies haven't been checked against measurements. Interstitials' barriers in compounds haven't been checked against measurements. In compounds, activation energies were on average 51% off the measured ones, and 9 of 10 were too high. That misses our mark for the values. In tests, a final mesh 1.6 times as dense moved 9 solution energies by 0.03 eV on average (0.9% of their size, and 0.06 eV at most). Cells of twice the size moved 15 solution energies by 0.05 eV on average (1.4% of their size, and 0.19 eV at most). VASP in our DFT code's place moved 9 solution energies by 0.01 eV on average (0.3% of their size, and 0.03 eV at most).", "doubts": ["Some of these results are doubtful; see the notes after them."], "host": {"name": "TiB₂", "structure": "AlB₂ type", "space_group": "P6/mmm (191)", "r²SCAN lattice constants, Å": [3.025, 3.025, 3.222], "r²SCAN bulk modulus, GPa": 263, "supercell": "192 sites, at least 12.1 Å from their images", "formation energy, eV per atom": {"r²SCAN": -1.12, "PBEsol": -1.13, "RPBE": -1.04, "optB86b-vdW": -1.1}, "r²SCAN mean Bader charges, e": {"Ti": 1.54, "B": -0.77}, "r²SCAN chemical potentials, in eV from the pure elements'": {"Ti-rich": {"Ti": 0.0, "B": -1.68}, "B-rich": {"Ti": -3.36, "B": 0.0}}}, "sites": {"on the Ti site": {"solution energy, eV": {"against pure Ti": {"r²SCAN": 5.15, "PBEsol": 5.2, "RPBE": 4.86, "optB86b-vdW": 5.07}, "Ti-rich": {"r²SCAN": 5.15, "PBEsol": 5.2, "RPBE": 4.86, "optB86b-vdW": 5.07}, "B-rich": {"r²SCAN": 1.79, "PBEsol": 1.82, "RPBE": 1.76, "optB86b-vdW": 1.78}}, "agreement": "r²SCAN, PBEsol, RPBE and optB86b-vdW put its value against pure Ti from 4.86 to 5.20 eV, a spread of 7% of r²SCAN's value.", "in r²SCAN": {"guest's nearest atoms' distances, Å": {"B": [2.38, 2.38, 2.38, 2.38, 2.38, 2.38, 2.38, 2.38, 2.39, 2.39, 2.39, 2.39], "Ti": [3.01, 3.01, 3.01, 3.01, 3.01, 3.01]}, "guest's Bader charge, e": 0.56, "guest's Bader volume, Å³": 9.3, "guest's moment, μB": 0.0, "relaxation volume, Å³": 0.3, "those distances in the perfect crystal, Å": {"B": [2.38, 2.38, 2.38, 2.38, 2.38, 2.38, 2.38, 2.38, 2.38, 2.38, 2.38, 2.38], "Ti": [3.02, 3.02, 3.02, 3.02, 3.02, 3.02]}, "guest's distance from the site, Å": 0.0, "largest move of a host atom, Å": 0.02, "strain energy of the fixed cell, eV": 0.0, "atoms around the guest (x y z from it, Å)": "B 1.51 0.87 1.63; B 1.51 0.87 -1.63; B 0.00 1.74 1.63; B 0.00 1.74 -1.63; B 1.51 -0.87 1.63; B 1.51 -0.87 -1.63; B -1.51 0.87 1.63; B -1.51 0.87 -1.63; B -1.51 -0.87 1.62; B 0.00 -1.75 1.63; B 0.00 -1.75 -1.63; B -1.51 -0.87 -1.63; Ti 1.50 2.61 0.00; Ti 3.01 0.00 0.00; Ti -1.51 2.61 0.00; Ti 1.50 -2.61 0.00; Ti -3.01 0.00 0.00; Ti -1.51 -2.61 0.00; Ti 0.00 0.00 3.25; Ti 0.00 0.00 -3.25"}}, "on the B site": {"solution energy, eV": {"against pure B": {"r²SCAN": 3.53, "PBEsol": 3.63, "RPBE": 3.59, "optB86b-vdW": 3.61}, "Ti-rich": {"r²SCAN": 1.85, "PBEsol": 1.93, "RPBE": 2.03, "optB86b-vdW": 1.97}, "B-rich": {"r²SCAN": 3.53, "PBEsol": 3.63, "RPBE": 3.59, "optB86b-vdW": 3.61}}, "agreement": "r²SCAN, PBEsol, RPBE and optB86b-vdW put its value against pure B from 3.53 to 3.63 eV, a spread of 3% of r²SCAN's value.", "in r²SCAN": {"guest's nearest atoms' distances, Å": {"B": [1.89, 1.89, 1.89], "Ti": [2.44, 2.44, 2.44, 2.44, 2.44, 2.44]}, "guest's Bader charge, e": -0.85, "guest's Bader volume, Å³": 11.5, "guest's moment, μB": 0.0, "relaxation volume, Å³": 9.2, "those distances in the perfect crystal, Å": {"B": [1.75, 1.75, 1.75]}, "guest's distance from the site, Å": 0.0, "largest move of a host atom, Å": 0.15, "strain energy of the fixed cell, eV": 0.04, "atoms around the guest (x y z from it, Å)": "B -1.64 0.95 0.00; B 0.00 -1.89 0.00; B 1.64 0.95 0.00; Ti -1.56 -0.90 1.64; Ti -1.56 -0.90 -1.64; Ti 0.00 1.80 1.64; Ti 1.56 -0.90 1.64; Ti 1.56 -0.90 -1.65; Ti 0.00 1.80 -1.64; B -3.06 0.00 0.00; B 1.53 -2.65 0.00; B -1.53 2.65 0.00; B -1.53 -2.65 0.00; B 3.06 0.00 0.00; B 1.53 2.65 0.00; B 0.00 0.00 3.20; B 0.00 0.00 -3.20; B -3.03 -1.75 0.00; B 3.03 -1.75 0.00; B 0.00 3.50 0.00"}}, "added, as an interstitial": {"solution energy, eV": {"r²SCAN": 8.04, "PBEsol": 7.93, "RPBE": 7.88, "optB86b-vdW": 7.93}, "agreement": "r²SCAN, PBEsol, RPBE and optB86b-vdW put it from 7.88 to 8.04 eV, a spread of 2% of r²SCAN's value.", "in r²SCAN": {"form": "The guest is on a site of B, 0.05 Å from its centre. An atom of B (2.0 Å from the guest) lies off the sites, 1.71 Å from an atom of B.", "guest's nearest atoms' distances, Å": {"B": [1.89, 1.91, 1.91, 1.96], "Ti": [2.41, 2.46]}, "guest's Bader charge, e": -0.62, "guest's Bader volume, Å³": 10.8, "guest's moment, μB": 0.0, "relaxation volume, Å³": 17.7, "atoms around the guest (x y z from it, Å)": "B 1.64 0.94 0.03; B -1.65 0.97 0.06; B 0.02 -1.91 0.06; B 0.98 0.57 -1.60; Ti -1.56 -0.90 -1.60; Ti -1.55 -0.90 1.68; Ti 1.56 -0.91 1.69; Ti -0.01 1.80 1.69; Ti 1.69 -1.19 -1.58; Ti -0.19 2.06 -1.58; B -3.06 0.01 0.05; B -1.52 -2.65 0.05; B 1.51 2.68 0.08; B 3.08 -0.03 0.08; B 0.02 0.01 -3.09; B 1.53 -2.69 0.10; B -1.57 2.67 0.10; B 0.00 0.00 3.25; B -3.02 -1.75 0.05", "strain energy of the fixed cell, eV": 0.16}}}, "compared": {"Ti-rich": {"lowest of these sites": {"r²SCAN": "B site", "PBEsol": "B site", "RPBE": "B site", "optB86b-vdW": "B site"}, "each route's highest saddle over the guest on its lowest site, eV": {"as an interstitial": {"r²SCAN": 7.19, "PBEsol": 7.04, "RPBE": 6.89, "optB86b-vdW": 6.92}, "by Ti vacancies": {"r²SCAN": 13.34, "PBEsol": 13.87, "RPBE": 12.39, "optB86b-vdW": 13.18}}, "lowest of these routes": {"r²SCAN": "as an interstitial", "PBEsol": "as an interstitial", "RPBE": "as an interstitial", "optB86b-vdW": "as an interstitial"}}, "B-rich": {"lowest of these sites": {"r²SCAN": "Ti site", "PBEsol": "Ti site", "RPBE": "Ti site", "optB86b-vdW": "Ti site"}, "each route's highest saddle over the guest on its lowest site, eV": {"as an interstitial": {"r²SCAN": 7.26, "PBEsol": 7.16, "RPBE": 7.16, "optB86b-vdW": 7.1}, "by Ti vacancies": {"r²SCAN": 6.68, "PBEsol": 7.2, "RPBE": 6.45, "optB86b-vdW": 6.79}}, "lowest of these routes": {"r²SCAN": "by Ti vacancies", "PBEsol": "as an interstitial", "RPBE": "by Ti vacancies", "optB86b-vdW": "by Ti vacancies"}}}, "notes_on_the_results": {"doubts": ["In r²SCAN the guest and a vacancy on the Ti sites still repel by 0.36 eV when 5.24 Å apart. If that comes from the cell's size, that site's solution, binding and activation energies are off by up to as much.", "The route as an interstitial has doubts, which its own record lists.", "The route by Ti vacancies has doubts, which its own record lists."]}, "run_times": ["r²SCAN relaxation of the perfect supercell, in our DFT code (192 atoms): 76 s on 16 vCPUs (AMD EPYC).", "r²SCAN single points at the full cutoff, on the fine mesh with a search for lower electronic states, and on the coarse mesh, in our DFT code, 7 runs (192 to 193 atoms): 765 to 1,422 s each on 16 vCPUs (AMD EPYC, Intel Xeon).", "single points in PBEsol, RPBE, optB86b-vdW, in our DFT code, 4 runs (192 to 193 atoms): 139 to 661 s each on 8 vCPUs (AMD EPYC).", "relaxations of a reference crystal or molecule in each functional, in our DFT code, 8 runs (1 to 36 atoms): 7 to 37 s each on 8 vCPUs (AMD EPYC).", "a search for single sites' forms with the learned potential PET-OMat-S 1.0, which only proposes structures, 2 runs (192 atoms): 104 to 140 s each on 4 vCPUs (AMD EPYC).", "r²SCAN relaxations of one site, in our DFT code, 2 runs (192 atoms): 68 to 99 s each on 8 vCPUs (AMD EPYC).", "a search for forms and paths with the learned potential PET-OMat-S 1.0, which only proposes structures (193 atoms): 1,418 s on 8 vCPUs (AMD EPYC).", "a stretch of the search for the lowest path, which is many r²SCAN relaxations and elastic bands, in our DFT code (193 atoms): 2,710 s on 16 vCPUs (AMD EPYC).", "single points in HSE06, in our DFT code (193 atoms): 66 s on one H200."]}